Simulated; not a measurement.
{"formula": "AgBi(SO4)2", "space_group": "R-3", "property": "band gap", "method": {"name": "HSE06, without phonons or spin–orbit coupling, but for the values that name the coupling", "program": "dft", "known_error": "In our tests on 56 compounds of Tl, Pb or Bi, HSE06 without spin–orbit coupling missed the measured gap by 0.5 eV on average, and was usually too wide."}, "notes": ["The change that spin–orbit coupling makes to the gap is from HSE06 made self-consistent with it.", "In our tests on 16 gaps under 4 eV, HSE06 with the coupling was 0.2 eV narrower than measured on average, and it can be 1 eV narrower in an ionic crystal.", "Coordinates of k are in the reciprocal axes of the conventional cell."], "structure": {"cell": {"a": 5.037, "c": 21.271}, "sites": [["Ag", "3a", 0, 0, 0], ["Bi", "3b", 0, 0, 0.5], ["S", "6c", 0, 0, 0.2568], ["O", "6c", 0, 0, 0.3247], ["O", "18f", 0.0277, 0.2907, 0.7684]], "relaxed_in": "r²SCAN", "starting_structure": "a calculated one from the Alexandria database"}, "values": {"band_gap_eV": 5.13, "gap_type": "indirect", "valence_top_at": "zone-boundary point k = (0, 0.5, 1)", "conduction_bottom_at": "zone-boundary point k = (0, 0, 1.5)", "least_direct_gap_eV": 5.59, "least_direct_gap_at": "zone-boundary point k = (0, 0, 1.5)", "band_gap_with_spin_orbit_eV": 4.21, "least_direct_gap_with_spin_orbit_eV": 4.42}, "ground_state": {"method": "r²SCAN", "program": "dft", "energy_above_hull_meV_per_atom": 32, "band_gap_eV": 3.96, "band_gap_with_spin_orbit_eV": 3.13, "magnetic_order": "none"}, "run_times": {"this_property": ["HSE06 single point (12 atoms, 32 k-points): 8 s on 16 vCPUs (AMD EPYC).", "HSE06 single point with band energies (12 atoms, 25 k-points, bands at 2 k-points): 10 s on 16 vCPUs (AMD EPYC).", "HSE06+SOC single point with band energies (12 atoms, 25 k-points, bands at 2 k-points): 48 s on 16 vCPUs (AMD EPYC).", "Together these used 18 vCPU-minutes."]}}